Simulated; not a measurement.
{"kind": "a ferroelectric domain wall in a random alloy", "material": "Al₀.₇₉₆B₀.₂₀₄N", "phase": "wurtzite (P6₃mc), whose non-polar parent has flat hexagonal layers. That phase is assumed, and needn't be the stable one, nor switch in practice", "condition": "on its own relaxed lattice", "wall": "180° wall on (21-30), an IDB* with a kink every 2½ cells, whose step moves those kinks", "method": "Plane-wave PAW DFT at 0 K, with no applied field and no zero-point energy, in the DFT code, whose builds are named with the runs below. The main method is r²SCAN+rVV10, on whose forces the structures were relaxed. The periodic cell has 216 sites and two walls, and is 27 Å long. It holds one random arrangement (number 2), with the guests spread evenly over the planes, and its lattice is the single domain's, relaxed in the host's shape. The wall's energy is the mean of four walls, from two cells in which the domains have changed places, so that the alloy's local preference for either domain cancels. One wall was then put at four places, 1.0 Å apart, which climbing elastic bands join. The learned potential PET-MAD proposed starts and steps. It relaxed 6 shaken copies of each single domain, 11 of each place of the wall and several starting paths for each band, and DFT tried the lowest. A copy of a single domain in which a row had reversed wasn't counted, though in a rich alloy one can be lower. The values in r²SCAN, PBEsol, LDA and HSE06 are single points on the main method's structures, stretched as each one's lattice of the pure host is, which tend to agree better than separate relaxations would. In a rich alloy the pure host's stretch leaves the other methods under stress. The DFT code's energies are on a shifted 2×2×1 k-mesh, at a cutoff of 540 eV (510 in HSE06). Its search for lower electronic states was on for each of those points, which were closed shells, without spin. Each step reverses only two columns, so its barrier goes by the few cations in those, and no mean is given.", "numerical_checks": "One arrangement in a small cell is only a sample. Along one series of AlScN the wall's energy strayed from a smooth trend by up to about 20%. Barriers hold only for the cell that is named, since in AlN eight lone defects' effects on one changed by 100% of their mean size, on average, in a cell of twice the area.", "series": ["The 180° wall on (21-30), an IDB* with a kink every 2½ cells, whose step moves those kinks, in AlN alloyed with B, in arrangement 2, changing the share of its Al that is replaced", "The 180° wall on (21-30), an IDB* with a kink every 2½ cells, whose step moves those kinks, in AlN with about 21% of its Al replaced, in arrangement 2, changing the guests"], "lab_check": "No measured barrier or binding energy was found, nor any directly measured wall energy, so those are unchecked. The main method met five of six marks on walls' structure and gap, which were set beforehand. At GaN's (10-10) wall one domain's Ga layers lie 7.5 pm along c from the other's N layers, against a measured 8 ± 1 (7% less), and the wall expands by 4.7 pm, against 0 ± 4, which is the miss (1.7% of the planes' spacing; Labat et al., doi:10.1021/acsnano.5b03857). That plane is lower than (11-20), as is seen. The gap there is unchanged within 0.4%, where luminescence suggests a fall of 0.55% (arXiv:1607.04036). That met its mark only barely, so small changes of a gap shouldn't be trusted. In GaN with 31% Sc, the steps between facing columns are 2% larger for the metals, and 15% smaller for N, than those imaged in a film that its authors modelled at that share (arXiv:2312.08645).", "doubts": ["Some of these results are doubtful; see the notes after them."], "wall_energy_mJ_per_m2": {"r²SCAN+rVV10": 280, "r²SCAN": 265, "PBEsol": 276, "LDA": 295, "HSE06": 268}, "agreement": "The methods agree on the sign of the wall's energy, and span 10% of the largest value.", "frame": "The wall lies in the xy plane, with the domain A above it and B below, and a step moves it upwards, so that B grows. From the non-polar parent, A's cations are shifted against its anions towards +x, and B's towards −x, and at a 90° wall both towards +z as well. A row is a line of atoms along x.", "steps": [{"band": 1, "cations_in_the_rows_that_reverse": {"Al": 3, "B": 1}, "barrier_upwards_and_downwards_eV": {"r²SCAN+rVV10": [0.725, 0.765], "r²SCAN": [0.726, 0.751], "PBEsol": [0.708, 0.767], "LDA": [0.737, 0.808], "HSE06": [0.751, 0.779]}}, {"band": 3, "cations_in_the_rows_that_reverse": {"Al": 4}, "barrier_upwards_and_downwards_eV": {"r²SCAN+rVV10": [0.787, 0.918], "r²SCAN": [0.797, 0.974], "PBEsol": [0.692, 0.708], "LDA": [0.716, 0.678], "HSE06": [0.771, 0.889]}}], "in_r²SCAN+rVV10": {"lattice_Å": {"a": 3.014, "c": 4.807}, "shift_between_the_domains_as_a_share_of_the_pure_host's": 0.99, "wall's_area_in_the_cell_Å2": 76.7, "pure_host's_wall_energy_mJ_per_m2": 292, "bonds_and_charges": {"about": "An ion's neighbours are the counter-ions within 1.27 times the mean of its three shortest bonds.", "in_a_single_domain": {"Al": {"ions_by_number_of_neighbours": {"4": 86}, "shortest_mean_longest_bond_Å": [1.815, 1.878, 2.01], "least_and_most_Bader_charge": [2.48, 2.51]}, "N": {"least_and_most_Bader_charge": [-2.51, -2.28]}, "B": {"ions_by_number_of_neighbours": {"3": 4, "4": 18}, "shortest_mean_longest_bond_Å": [1.439, 1.633, 1.843], "least_and_most_Bader_charge": [2.17, 2.26]}}, "within_2.9_Å_of_the_walls": {"Al": {"ions_by_number_of_neighbours": {"4": 38}, "shortest_mean_longest_bond_Å": [1.792, 1.873, 2.01], "least_and_most_Bader_charge": [2.48, 2.51]}, "N": {"least_and_most_Bader_charge": [-2.52, -2.28]}, "B": {"ions_by_number_of_neighbours": {"3": 1, "4": 9}, "shortest_mean_longest_bond_Å": [1.511, 1.639, 1.791], "least_and_most_Bader_charge": [2.18, 2.24]}}}}, "gap_on_the_k-mesh,_which_misses_Γ,_in_a_single_domain_and_with_the_walls_eV": {"r²SCAN+rVV10": [4.44, 4.36], "HSE06": [5.24, 5.12]}, "structure_in_r²SCAN+rVV10": {"about": "The atoms within 2.9 Å of the plane where the domains were joined, in Å.", "cell": [[9.613, 0.0, 0.0], [0.0, 7.975, 0.0], [-0.089, 2.798, 26.768]], "atoms": ["B -0.428 2.332 -2.616", "N 2.583 2.307 -2.617", "Al 4.396 2.353 -2.742", "N 7.527 2.323 -2.705", "Al 2.014 4.013 -2.279", "N 0.133 3.817 -2.369", "Al 6.842 4.042 -2.331", "N 4.950 4.120 -2.388", "Al -0.335 7.512 -1.684", "N 2.671 7.349 -1.472", "B 4.328 7.416 -1.626", "N 7.447 7.448 -1.736", "Al 2.001 1.147 -1.335", "N 0.090 1.346 -1.359", "Al 6.840 1.154 -1.434", "N 4.889 1.033 -1.479", "Al -0.316 4.550 -0.723", "N 2.498 4.796 -0.636", "Al 4.402 4.764 -0.707", "N 7.393 4.650 -0.651", "B 2.018 6.290 -0.389", "N 0.389 6.275 -0.485", "Al 6.804 6.366 -0.426", "N 4.930 6.505 -0.504", "B 0.317 1.835 0.301", "N 1.938 1.833 0.366", "Al 5.004 1.823 0.295", "N 6.845 1.758 0.294", "Al 2.611 3.520 0.732", "N -0.256 3.249 0.634", "Al 7.436 3.398 0.707", "N 4.557 3.609 0.863", "Al 0.312 6.893 1.246", "N 2.223 6.795 1.177", "Al 4.978 6.951 1.301", "N 6.888 6.933 1.336", "Al 2.593 0.612 1.595", "N -0.220 0.724 1.421", "Al 7.508 0.671 1.600", "N 4.438 0.710 1.617", "Al 0.186 3.977 2.295", "N 2.028 4.013 2.376", "B 5.170 4.034 2.354", "N 6.784 3.901 2.423", "Al 2.741 5.690 2.618", "N -0.368 5.737 2.544", "Al 7.382 5.699 2.597", "N 4.669 5.623 2.695"]}, "notes_on_the_results": {"doubts": ["Band 2 has more humps than its images resolve, so a lower form or path may have been missed."]}, "run_times": ["r²SCAN+rVV10 relaxation of the unit cell, with starts or steps proposed by the learned potential PET-MAD, and its Berry phases (4 atoms): 26 s on 8 vCPUs (AMD EPYC).", "r²SCAN+rVV10 relaxations and elastic bands of a clean wall in the DFT code, with starts or steps proposed by the learned potential PET-MAD (108 atoms): 710 s on 8 vCPUs (AMD EPYC).", "r²SCAN+rVV10 single points, with a search for lower electronic states (108 atoms): 142 s on 8 vCPUs (AMD EPYC).", "r²SCAN+rVV10 relaxations of the alloy's two single domains, in the DFT code, with starts or steps proposed by the learned potential PET-MAD (216 atoms): 562 s on 16 vCPUs (AMD EPYC).", "r²SCAN+rVV10 relaxations of the alloy with the wall at one place, in the DFT code, with starts or steps proposed by the learned potential PET-MAD, 5 runs (216 atoms): 223 to 438 s each on 16 vCPUs (AMD EPYC, Intel Xeon).", "r²SCAN+rVV10 elastic bands of one step of the wall, in the DFT code, with starts or steps proposed by the learned potential PET-MAD, 3 runs (216 atoms): 692 to 2,207 s each on 16 vCPUs (AMD EPYC).", "r²SCAN+rVV10 single points, with a search for lower electronic states (216 atoms): 521 s on 16 vCPUs (AMD EPYC).", "r²SCAN relaxation of the unit cell, with starts or steps proposed by the learned potential PET-MAD, and its Berry phases (4 atoms): 22 s on 8 vCPUs (AMD EPYC).", "r²SCAN single points, with a search for lower electronic states (216 atoms): 302 s on 16 vCPUs (AMD EPYC).", "PBEsol relaxation of the unit cell, with starts or steps proposed by the learned potential PET-MAD, and its Berry phases (4 atoms): 20 s on 8 vCPUs (AMD EPYC).", "PBEsol single points, with a search for lower electronic states (216 atoms): 203 s on 16 vCPUs (AMD EPYC).", "LDA relaxation of the unit cell, with starts or steps proposed by the learned potential PET-MAD, and its Berry phases (4 atoms): 17 s on 8 vCPUs (AMD EPYC).", "LDA single points, with a search for lower electronic states (216 atoms): 303 s on 16 vCPUs (Intel Xeon).", "HSE06 relaxation of the unit cell, with starts or steps proposed by the learned potential PET-MAD (4 atoms): 19 s on 8 vCPUs (AMD EPYC).", "HSE06 single points, with a search for lower electronic states (216 atoms): 98 s on one H200."]}